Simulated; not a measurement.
{"formula": "Cu2InRuO6", "space_group": "P-1", "property": "relaxed structure and formation energy", "method": {"name": "r²SCAN", "program": "dft", "known_error": "On oxides and halides in our tests, it missed measured formation enthalpies by 0.07 eV per atom and volumes by 1% on average. Its competing phases and elements may have used any of our builds. Put on one zero, their energies agreed within 0.13 meV per atom in nine of ten, but about one magnetic run in fifty ended in another state."}, "notes": ["A learned potential took the relaxation's first steps, and DFT finished it. No distortion of lower symmetry was looked for, except any that an order of spins or orbitals brings, so the crystal may be unstable against one.", "The hull is built from a list of measured and predicted phases of these elements, in the same method. Most of those were relaxed by a learned potential and then loosely by DFT, which in a few left the potential's cell as it was.", "In our tests the cohesive energies of 22 transition metals missed by 0.4 eV per atom on average, and a compound carries its elements' errors in proportion.", "A label such as Cu1 counts that element's sites, in the structure's order.", "Our list of phases has no other structure of this formula, so none was compared.", "r²SCAN binds monovalent Cu in oxides too weakly against divalent Cu and the metal, by about 0.1 eV for each Cu atom in our test against measurement. So it makes Cu₂O unstable against CuO and Cu, though the real one is stable.", "The calculation leaves out spin–orbit coupling, which is strong on Ru, and can change or remove the moments, and with them the order and any gap.", "r²SCAN can choose the wrong magnetic order, or give one to a crystal that really has none."], "caution": "Some of these results are doubtful; see the notes after them.", "structure": {"cell": {"a": 5.548, "b": 5.71, "c": 7.127, "alpha": 84.6, "beta": 85, "gamma": 87.02}, "sites": [["Cu", "2i", 0.2145, 0.165, 0.2471], ["Cu", "2i", 0.256, 0.6127, 0.9376], ["In", "2i", 0.2521, 0.633, 0.4304], ["Ru", "2i", 0.2396, 0.1903, 0.7666], ["O", "2i", 0.0769, 0.6356, 0.1747], ["O", "2i", 0.1129, 0.8948, 0.8203], ["O", "2i", 0.1188, 0.2515, 0.4986], ["O", "2i", 0.3465, 0.2599, 0.0022], ["O", "2i", 0.3945, 0.5177, 0.6911], ["O", "2i", 0.454, 0.9317, 0.3275]], "relaxed_in": "r²SCAN", "before_relaxation": {"source": "a calculated one from the Alexandria database", "space_group": "C2/c", "cell": {"a": 9.86, "b": 9.188, "c": 5.412, "beta": 97.65}, "sites": [["Cu", "8f", 0.1871, 0.0935, 0.3031], ["In", "4e", 0, 0.4115, 0.25], ["Ru", "4e", 0, 0.7827, 0.25], ["O", "8f", 0.1056, 0.2388, 0.0746], ["O", "8f", 0.111, 0.3974, 0.6244], ["O", "8f", 0.1223, 0.0868, 0.6392]]}}, "values": {"formation_energy_eV_per_atom": -1.068, "energy_above_hull_meV_per_atom": 76, "cohesive_energy_eV_per_atom": 4.42, "band_gap_eV": 0.39, "gap_is_direct": false, "least_direct_gap_eV": 0.44, "density_g_per_cm3": 6.52, "volume_Å3_per_atom": 11.18, "magnetic_order": "ferrimagnetic", "kind_of_order_is_decided_in_this_method": true, "net_moment_μB_per_formula_unit": 1.0, "dimensions_of_bonding": 3, "is_polar": false, "nearest_neighbours_Å": {"Ru–O": 1.86, "Cu–O": 1.88, "In–O": 2.12}, "neighbours": {"Cu1": "4 O at 1.88 to 1.97 Å [CuO₄, with angles of 94 to 147°]", "Cu2": "6 O (4 at 1.90 to 2.07 and 2 at 2.44 to 2.61 Å) [CuO₆ octahedron, uneven bonds, angles 72 to 102°]", "In": "6 O at 2.12 to 2.33 Å [InO₆ octahedron, uneven bonds, angles 75 to 109°]", "Ru": "6 O at 1.86 to 2.10 Å [RuO₆ octahedron, uneven bonds, angles 79 to 104°]", "O1": "2 Cu at 1.90 and 2.61 Å, 1 Ru at 2.00 Å and 1 In at 2.14 Å", "O2": "1 Ru at 1.86 Å and 2 Cu at 1.91 and 1.97 Å", "O3 and O5": "1 Cu at 1.93 to 1.97 Å, 1 Ru at 2.07 to 2.10 Å and 2 In at 2.12 to 2.33 Å", "O4": "3 Cu (1 at 1.88, 1 at 2.07 and 1 at 2.44 Å) and 1 Ru at 1.91 Å", "O6": "1 Ru at 1.89 Å, 1 Cu at 1.92 Å and 1 In at 2.13 Å"}, "shortest_distances_of_other_pairs_Å": {"Cu–Ru": 2.81, "Cu–Cu": 3.1, "Cu–In": 3.11, "In–Ru": 3.21, "In–In": 3.26}, "lowest_mixture_of_other_formulas": [{"formula": "CuRu2O6", "space_group": "P4_2/mnm", "share_of_atoms": 0.45, "formation_energy_eV_per_atom": -1.001, "structure_is_by_analogy": true}, {"formula": "CuO", "space_group": "C2/c", "share_of_atoms": 0.3, "formation_energy_eV_per_atom": -0.771, "structure_is_from": "the Materials Project"}, {"formula": "In2O3", "space_group": "Ia-3", "share_of_atoms": 0.25, "formation_energy_eV_per_atom": -1.851, "structure_is_from": "the Materials Project"}], "energy_above_that_mixture_meV_per_atom": 76}, "notes_on_the_results": {"notes": ["The crystal's relaxation began in space group C2/c with 20 atoms in the primitive cell, and didn't keep that symmetry.", "Through its 4 O, Cu1 shares corners with 3 Cu (Cu–O–Cu 102 to 110°), 3 In and 4 Ru. Through its 6 O, Cu2 shares a face with 1 Ru, edges with 2 Cu, and corners with 3 Cu (Cu–O–Cu 102 to 110°), 4 In and 3 Ru. Through its 6 O, In shares edges with 2 In and 3 Ru, and corners with 7 Cu. Through its 6 O, Ru shares a face with 1 Cu, edges with 3 In, and corners with 7 Cu.", "The formation energy is relative to fcc Cu, tetragonal In, hcp Ru and O₂ molecules.", "The band gap is indirect, from a point near k = (0.26, 0.45, −0.27) to a point near k = (0.48, 0.33, −0.12). Both edges of the gap belong to the majority spin. The least direct gap within one spin lies at a point near k = (0.41, 0.3, −0.19). Here k is in the reciprocal axes of the conventional cell.", "Without a U, the gap in r²SCAN of a compound with moments on an open d shell can be several times too narrow."]}, "run_times": {"relaxation_and_ground_state": ["The learned potential PET-MAD, first guess at the structure, which DFT may not use (20 atoms): 16 s on 4 vCPUs (AMD EPYC).", "r²SCAN single point, 2 runs (20 atoms): 17 s (120 k-points, light settings) and 29 s (48 k-points, spin-polarised) on 4 vCPUs (AMD EPYC).", "r²SCAN single point, 50 runs: from 10 s (20 atoms, 120 k-points, spin-polarised, light settings) to 88 s (40 atoms, 216 k-points, spin-polarised) on 16 vCPUs (AMD EPYC), summing to 27 min.", "r²SCAN relaxation, 15 runs: from 20 s (20 atoms, 160 k-points, 7 steps) to 3.4 min (40 atoms, 90 k-points, spin-polarised, 16 steps) on 16 vCPUs (AMD EPYC), summing to 20 min.", "r²SCAN single point with band energies, 3 runs (20 atoms, 192 k-points, spin-polarised): from 26 s (bands at 15 k-points) to 45 s (bands at 326 k-points) on 16 vCPUs (AMD EPYC), summing to 99 s.", "Together these used 13 vCPU-hours."]}}